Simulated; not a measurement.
{"formula": "Al2O3", "crystal": "Al2O3", "space_group": "R-3c", "property": "how much a point defect lowers the lattice thermal conductivity", "of": {"defect": "Mo on Al's site", "site": "12c (0, 0, 0.1482)", "charge": 0, "unpaired_electrons": 3, "guest's_distance_from_that_site_in_r²SCAN_Å": 0.0, "masses_amu": {"Mo": 96.0, "Al": 27.0}, "1e20_per_cm3_as_percent_of_the_atoms": 0.085}, "series": ["Defects on Al's site in Al2O3, at a charge of 0, as scatterers of heat", "Mo on Al's site in Al2O3, at each charge, as a scatterer of heat", "Mo on Al's site in different crystals, at a charge of 0, as a scatterer of heat"], "method": {"programs": "VASP 6.6.1 for the forces, phono3py 4.13 for three-phonon scattering and the Boltzmann equation, FourPhonon 1.3 for four-phonon scattering, and our own scripts for the sum over the three lowest branches, isotope scattering (by Tamura's formula), relaxations, force constants and T-matrix", "steps": ["The defect's spin and starting structure were taken from a separate search of ours in VASP, among several structures. By that search's energies in r²SCAN, set against HSE06's band edges, this is its stable charge for Fermi levels from 3.61 to 6.88 eV above the valence-band top, in a gap of 8.11 eV.", "It was relaxed in r²SCAN in supercells of 80 and 160 sites, and from r²SCAN's structure in HSE06 and in PBEsol in 80, each at that method's own lattice constants, with its spin held. Its distances and stretching constants are given for the large supercell in r²SCAN, and for the small one in the other two. ", "In each of those, force constants were calculated for the guest and its first neighbours, and for any far-moved or spin-bearing atoms and their neighbours, by moves of ±0.02 Å, with symmetry used for equivalent atoms. In r²SCAN's small supercell that was done for the nearest 11 atoms, out to about the second neighbours, and every method takes the outer ones' part from there. HSE06 and PBEsol take the change from the small supercell to the large one from r²SCAN. Further out, to about 8 Å, the change in the force constants comes from the defect's strain and the pure crystal's third-order constants.", "Each phonon's rate of scattering is the T-matrix's, which holds to all orders for one defect in an endless crystal (after Mingo and others, 2010). It's averaged over the defect's orientations, multiplied by the concentration, and added to the phonon's other rates. A rate that is given for a frequency is a weighted mean over the phonons within about 12% of it, each scaled to it as the fourth power (or within about 20% and as the square, for the pure crystal's). So near a sharp resonance it can be far from the rate at that very frequency. Mass and bonds interfere, so their separate parts don't add up to the whole. A resonance here is a frequency at which one scattering channel's phase shift rises through an odd multiple of π/2, where that channel scatters as strongly as it can. It may be sharp or very broad, and is counted only if the shift goes on by at least 0.1π before it falls back. The shifts are found with the crystal's spectrum smoothed over about 0.2% of its highest frequency, so a resonance that needs a sharper feature of that spectrum, such as a flat band's edge, isn't counted. In 200 tests on coarser grids of frequencies and wavevectors, 96% gave the same result within 3%. In the others the lowest resonance moved by up to 60%, or was found on only one grid.", "The pure crystal was relaxed in each method, at 0 K and with no thermal expansion. HSE06's was relaxed in r²SCAN with the hybrid's change in the forces and stress added, as found in a supercell of 80 atoms.", "Its harmonic force constants come from moving each atom by ±0.02 Å, in r²SCAN in a supercell of 160 atoms. HSE06's and PBEsol's are those, plus the method's own difference from r²SCAN in 80 atoms. Each supercell has one k-point, away from Γ, and a cutoff of 420 eV. The dipoles' long-range part has VASP's Born charges in PBEsol, and the electronic permittivity in r²SCAN from our DFT code. It's multiplied by 1.01 in HSE06 and 0.92 in PBEsol, as fitted to their distant force constants.", "Its third- and fourth-order constants were fitted to the forces in small, randomly shaken supercells, in r²SCAN and in PBEsol. HSE06 has no fit of its own. It takes r²SCAN's, with the third order multiplied by 0.99, the ratio of the two methods' cubic forces in one shaken supercell.", "The conductivity is the lattice's alone, with three-phonon, four-phonon and natural isotope scattering, and is a mean over directions unless one is named. Relaxation times were summed over a mesh of 2,535 wavevectors, except in the three lowest branches, which our own script summed over 6,000 distinct ones that crowd towards Γ. There the three- and four-phonon rates are interpolated, with the three-phonon ones near Γ calculated on meshes two and four times as fine. For longer waves than were calculated, both are taken to fall as the square of the frequency. What the full solution of the Boltzmann equation adds to the relaxation times' result was taken from a mesh of 441 wavevectors, and the tunnelling between branches was added."], "known_error": "This method missed our pass mark against measurements at 300 K. For 11 impurities that give few free carriers, r²SCAN's added thermal resistivity is typically off by a factor of 1.6, either way, where the mark was 1.5. The worst three are off by 2.5 to 3, and the conductivity itself typically by 22%. Of 21 pairs of their samples that differ clearly, 15 are in the right order. A twelfth impurity gave no result. No oxide is in that check. The change in the force constants is cut off beyond the nearest atoms, in every method alike. Against r²SCAN's own forces for a frozen sound wave, on ten dopants, that put the bonds' part of the scattering off by about 10% in the middle of the acoustic band, and by a typical factor of 1.5 (2.7 at worst) at the lowest frequencies tested, either way. Against published calculations of 12 defects, r²SCAN's added resistivity is within 40% for nine. For three shallow dopants it's about two to four times smaller than theirs, which we haven't explained."}, "results": {"r²SCAN": {"mean_conductivity_at_300_K_W_per_m_K": {"pure": 38.8, "1e17 per cm³": 38.8, "1e18 per cm³": 38.7, "1e19 per cm³": 37.4, "1e20 per cm³": 30.1, "1e21 per cm³": 16.1}, "defects_per_cm3_that_lower_it_by": {"a tenth": 3.1e+19, "half": 5.7e+20}, "with_1e20_defects_per_cm3": {"fall_at_300_K_percent": 23, "added_thermal_resistivity_at_300_K_m_K_per_kW": 7.5, "conductivity_at_300_K_with_part_of_the_scattering_W_per_m_K": {"the change of mass alone": 31.3, "the change of the bonds alone": 35.4}, "other_conductivities_W_per_m_K": {"across c, at 300 K": {"pure": 38.9, "with_defects": 30.5}, "along c, at 300 K": {"pure": 38.7, "with_defects": 29.4}, "at 200 K": {"pure": 76.0, "with_defects": 50.2}, "at 400 K": {"pure": 26.5, "with_defects": 22.2}, "at 600 K": {"pure": 16.7, "with_defects": 15.0}, "with boundaries that limit free paths to 20 nm, at 300 K": {"pure": 13.3, "with_defects": 11.2}, "with boundaries that limit free paths to 100 nm, at 300 K": {"pure": 22.5, "with_defects": 17.3}, "with boundaries that limit free paths to 1000 nm, at 300 K": {"pure": 32.2, "with_defects": 24.2}}, "below_which_half_of_the_heat_is_carried_by_relaxation_times_at_300_K": {"frequency_THz": {"pure": 5.1}, "free_path_nm": {"pure": 53}}, "mean_scattering_rates_of_phonons_at_300_K_per_ns": {"2 THz": {"by_the_defects": 0.86, "by_their_mass_alone": 0.58, "by_their_bonds_alone": 0.3, "in_the_pure_crystal": 33}, "3 THz": {"by_the_defects": 5.5, "by_their_mass_alone": 4.5, "by_their_bonds_alone": 1.6, "in_the_pure_crystal": 75}, "4 THz": {"by_the_defects": 28, "by_their_mass_alone": 29, "by_their_bonds_alone": 5.0, "in_the_pure_crystal": 130}, "6 THz": {"by_the_defects": 220, "by_their_mass_alone": 210, "by_their_bonds_alone": 24, "in_the_pure_crystal": 260}, "8 THz": {"by_the_defects": 120, "by_their_mass_alone": 84, "by_their_bonds_alone": 49, "in_the_pure_crystal": 360}, "12 THz": {"by_the_defects": 120, "by_their_mass_alone": 42, "by_their_bonds_alone": 100, "in_the_pure_crystal": 350}}}, "lowest_resonance": {"frequency_THz": 5.7}, "the_guest's_neighbours": [{"to": "3 O", "distance_Å": 2.03, "stretching_constant_eV_per_Å2": 12.8}, {"to": "3 O", "distance_Å": 2.09, "stretching_constant_eV_per_Å2": 9.1}], "Al's_neighbours_in_the_pure_crystal": [{"to": "3 O", "distance_Å": 1.85, "stretching_constant_eV_per_Å2": 6.7}, {"to": "3 O", "distance_Å": 1.97, "stretching_constant_eV_per_Å2": 1.5}], "principal_stiffnesses_against_moving_that_atom_alone_eV_per_Å2": {"Mo": [30.8, 35.8, 35.8], "Al in the pure crystal": [20.3, 23.0, 23.0]}}, "HSE06": {"mean_conductivity_at_300_K_W_per_m_K": {"pure": 36.7, "1e17 per cm³": 36.7, "1e18 per cm³": 36.5, "1e19 per cm³": 35.4, "1e20 per cm³": 29.0, "1e21 per cm³": 15.8}, "defects_per_cm3_that_lower_it_by": {"a tenth": 3.5e+19, "half": 6.4e+20}, "with_1e20_defects_per_cm3": {"fall_at_300_K_percent": 21, "added_thermal_resistivity_at_300_K_m_K_per_kW": 7.2, "conductivity_at_300_K_with_part_of_the_scattering_W_per_m_K": {"the change of mass alone": 29.8, "the change of the bonds alone": 33.8}, "other_conductivities_W_per_m_K": {"across c, at 300 K": {"pure": 36.7, "with_defects": 29.3}, "along c, at 300 K": {"pure": 36.6, "with_defects": 28.3}, "at 200 K": {"pure": 71.3, "with_defects": 48.4}, "at 400 K": {"pure": 25.2, "with_defects": 21.3}, "at 600 K": {"pure": 15.9, "with_defects": 14.4}, "with boundaries that limit free paths to 20 nm, at 300 K": {"pure": 12.9, "with_defects": 11.0}, "with boundaries that limit free paths to 100 nm, at 300 K": {"pure": 21.5, "with_defects": 16.9}, "with boundaries that limit free paths to 1000 nm, at 300 K": {"pure": 30.5, "with_defects": 23.4}}, "below_which_half_of_the_heat_is_carried_by_relaxation_times_at_300_K": {"frequency_THz": {"pure": 5.1}, "free_path_nm": {"pure": 51}}, "mean_scattering_rates_of_phonons_at_300_K_per_ns": {"2 THz": {"by_the_defects": 0.87, "by_their_mass_alone": 0.61, "by_their_bonds_alone": 0.3, "in_the_pure_crystal": 35}, "3 THz": {"by_the_defects": 5.5, "by_their_mass_alone": 4.7, "by_their_bonds_alone": 1.5, "in_the_pure_crystal": 80}, "4 THz": {"by_the_defects": 27, "by_their_mass_alone": 32, "by_their_bonds_alone": 4.8, "in_the_pure_crystal": 140}, "6 THz": {"by_the_defects": 200, "by_their_mass_alone": 190, "by_their_bonds_alone": 23, "in_the_pure_crystal": 280}, "8 THz": {"by_the_defects": 110, "by_their_mass_alone": 80, "by_their_bonds_alone": 45, "in_the_pure_crystal": 380}, "12 THz": {"by_the_defects": 120, "by_their_mass_alone": 41, "by_their_bonds_alone": 100, "in_the_pure_crystal": 380}}}, "lowest_resonance": {"frequency_THz": 5.8}, "the_guest's_neighbours": [{"to": "3 O", "distance_Å": 2.02, "stretching_constant_eV_per_Å2": 12.8}, {"to": "3 O", "distance_Å": 2.07, "stretching_constant_eV_per_Å2": 9.4}], "Al's_neighbours_in_the_pure_crystal": [{"to": "3 O", "distance_Å": 1.85, "stretching_constant_eV_per_Å2": 6.4}, {"to": "3 O", "distance_Å": 1.97, "stretching_constant_eV_per_Å2": 1.4}], "principal_stiffnesses_against_moving_that_atom_alone_eV_per_Å2": {"Mo": [31.9, 36.3, 36.3], "Al in the pure crystal": [19.9, 22.7, 22.7]}}, "PBEsol": {"mean_conductivity_at_300_K_W_per_m_K": {"pure": 35.9, "1e17 per cm³": 35.9, "1e18 per cm³": 35.8, "1e19 per cm³": 34.6, "1e20 per cm³": 28.1, "1e21 per cm³": 15.1}, "defects_per_cm3_that_lower_it_by": {"a tenth": 3.3e+19, "half": 6e+20}, "with_1e20_defects_per_cm3": {"fall_at_300_K_percent": 22, "added_thermal_resistivity_at_300_K_m_K_per_kW": 7.8, "conductivity_at_300_K_with_part_of_the_scattering_W_per_m_K": {"the change of mass alone": 29.1, "the change of the bonds alone": 32.9}, "other_conductivities_W_per_m_K": {"across c, at 300 K": {"pure": 36.1, "with_defects": 28.5}, "along c, at 300 K": {"pure": 35.5, "with_defects": 27.1}, "at 200 K": {"pure": 69.5, "with_defects": 46.4}, "at 400 K": {"pure": 24.7, "with_defects": 20.7}, "at 600 K": {"pure": 15.6, "with_defects": 14.0}, "with boundaries that limit free paths to 20 nm, at 300 K": {"pure": 12.7, "with_defects": 10.8}, "with boundaries that limit free paths to 100 nm, at 300 K": {"pure": 21.2, "with_defects": 16.5}, "with boundaries that limit free paths to 1000 nm, at 300 K": {"pure": 29.9, "with_defects": 22.7}}, "below_which_half_of_the_heat_is_carried_by_relaxation_times_at_300_K": {"frequency_THz": {"pure": 5.0}, "free_path_nm": {"pure": 49}}, "mean_scattering_rates_of_phonons_at_300_K_per_ns": {"2 THz": {"by_the_defects": 0.99, "by_their_mass_alone": 0.68, "by_their_bonds_alone": 0.34, "in_the_pure_crystal": 36}, "3 THz": {"by_the_defects": 6.6, "by_their_mass_alone": 5.4, "by_their_bonds_alone": 1.8, "in_the_pure_crystal": 81}, "4 THz": {"by_the_defects": 36, "by_their_mass_alone": 38, "by_their_bonds_alone": 5.7, "in_the_pure_crystal": 140}, "6 THz": {"by_the_defects": 190, "by_their_mass_alone": 160, "by_their_bonds_alone": 29, "in_the_pure_crystal": 280}, "8 THz": {"by_the_defects": 100, "by_their_mass_alone": 75, "by_their_bonds_alone": 45, "in_the_pure_crystal": 360}, "12 THz": {"by_the_defects": 110, "by_their_mass_alone": 38, "by_their_bonds_alone": 93, "in_the_pure_crystal": 380}}}, "lowest_resonance": {"frequency_THz": 5.4}, "the_guest's_neighbours": [{"to": "3 O", "distance_Å": 2.03, "stretching_constant_eV_per_Å2": 12.4}, {"to": "3 O", "distance_Å": 2.08, "stretching_constant_eV_per_Å2": 9.0}], "Al's_neighbours_in_the_pure_crystal": [{"to": "3 O", "distance_Å": 1.86, "stretching_constant_eV_per_Å2": 6.4}, {"to": "3 O", "distance_Å": 1.97, "stretching_constant_eV_per_Å2": 1.6}], "principal_stiffnesses_against_moving_that_atom_alone_eV_per_Å2": {"Mo": [29.7, 34.1, 34.1], "Al in the pure crystal": [19.0, 21.7, 21.7]}}}, "agreement": "At 300 K, 1e20 of these defects per cm³ lower the mean conductivity by 23% in r²SCAN, 21% in HSE06 and 22% in PBEsol. So the methods agree closely on the added resistivity, whose largest value is 1.08 times the smallest. Beside that of the Al that it replaces, the guest's mean stiffness is 55% higher in r²SCAN, 60% higher in HSE06 and 57% higher in PBEsol. In every method the change of mass alone scatters more than that of the bonds. The lowest resonance is at 5.7 THz in r²SCAN, 5.8 THz in HSE06 and 5.4 THz in PBEsol.", "structure": {"host": {"cell_in_Å": {"r²SCAN": {"a": 4.754, "c": 12.98}, "HSE06": {"a": 4.751, "c": 12.973}, "PBEsol": {"a": 4.773, "c": 13.008}}, "sites_in_r²SCAN": [["Al", "12c", 0.0, 0.0, 0.1482], ["O", "18e", 0.3063, 0.0, 0.25]], "starting_structure": "a measured one from the Crystallography Open Database"}, "the_guest's_place_in_r²SCAN_as_fractions_of_the_cell": [0.0, 0.0, 0.148], "nearby_atoms_in_r²SCAN_in_Å_from_the_guest_with_x_along_a_and_y_in_the_plane_of_a_and_b": [["Mo", 0.0, 0.0, 0.0], ["O", 1.02, 1.52, -0.89], ["O", -1.82, 0.12, -0.89], ["O", 0.81, -1.64, -0.89], ["O", 1.54, 0.04, 1.41], ["O", -0.8, 1.31, 1.41], ["O", -0.74, -1.35, 1.41], ["Al", 0.0, 0.0, 2.7], ["Al", -2.42, 1.39, 0.48], ["Al", 0.01, -2.8, 0.48], ["Al", 2.42, 1.4, 0.48]]}, "notes": {"on all the methods": ["These values are for this defect alone, spread at random, with no clusters or precipitates. The higher concentrations may be far more than the crystal can dissolve.", "Scattering by the defect's spin, or by its hopping between equivalent distortions, is left out.", "Spin–orbit coupling is left out.", "In r²SCAN, the added resistivity at 1e20 per cm³ changes by 0.32% without the finest mesh of wavevectors, by relaxation times, and by 2% if the second neighbours' own force constants come from the strain alone.", "One of the pure crystal's shear moduli can be found from its long waves in two ways, which elasticity requires to agree. As speeds of sound, they differ by 7% in r²SCAN, probably from errors in the supercell's most distant force constants. ", "The pure crystal's own force constants and scattering rates were calculated once beforehand, in 304 core-hours, which the runs below leave out."]}, "run_times": ["r²SCAN relaxation in VASP (80 atoms): 417 s on 16 vCPUs (Intel Xeon).", "r²SCAN force constants in VASP, 2 runs (80 atoms): 641 to 1,814 s each on 16 vCPUs (AMD EPYC, Intel Xeon).", "the change in the force constants, and the supercell's stability, 4 runs: 2 to 3 s each on 4 vCPUs (AMD EPYC).", "r²SCAN relaxation in VASP (160 atoms): 706 s on 32 vCPUs (Intel Xeon).", "r²SCAN force constants in VASP, 3 runs (160 atoms): 1,048 to 1,558 s each on 32 vCPUs (AMD EPYC).", "the T-matrix, and the Boltzmann equation in phono3py, 3 runs: 223 to 252 s each on 16 vCPUs (AMD EPYC, Intel Xeon).", "the scattering's phase shifts, for any resonances, 3 runs: 59 to 70 s each on 16 vCPUs (AMD EPYC, Intel Xeon).", "HSE06 relaxation in VASP (80 atoms): 1,089 s on 16 vCPUs (AMD EPYC).", "HSE06 single point, with the orbitals' phases, in VASP (80 atoms): 700 s on 16 vCPUs (AMD EPYC).", "HSE06 force constants in VASP, 3 runs (80 atoms): 2,212 to 3,286 s each on 16 vCPUs (AMD EPYC, Intel Xeon).", "PBEsol relaxation in VASP (80 atoms): 262 s on 16 vCPUs (AMD EPYC).", "PBEsol force constants in VASP (80 atoms): 576 s on 16 vCPUs (Intel Xeon)."]}